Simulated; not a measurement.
{"formula": "CuBSe2", "space_group": "I-42d", "property": "point defect", "of": {"defect": "interstitial B"}, "method": {"name": "r²SCAN supercell at one k-point, searched from several starting structures in PBEsol, corrected for its size, and set against HSE06's band edges", "program": "VASP 6.6.1, with our DFT code for the band edges and the permittivity, and pydefect 0.10.1 for the correction", "known_error": "This sort of defect wasn't checked systematically, but donors' levels deeper than 0.1 eV were 0.4 eV from measured ones on average, and anion vacancies' 0.6 eV; formation energies were 0.5 eV off for Schottky and Frenkel pairs, nearly all in halides, and a like calculation of neutral oxygen vacancies was 0.8 eV off."}, "notes": ["The remaining notes are on the crystal's structure and ground state.", "r²SCAN puts Cu's and Ag's filled d levels too high, so such a compound's gap is typically 0.6 to 1.1 eV too narrow, and can close."], "caution": "Some of these results are doubtful; see the notes after them.", "values": {"host_band_gap_eV": 2.39, "stable_charges": [1, -1, -2, -3], "further_charges_may_be_stable": true, "transition_levels": [{"charges": "+1/-1", "above_valence_band_eV": 1.08, "below_conduction_band_eV": 1.31}, {"charges": "-1/-2", "above_valence_band_eV": null, "below_conduction_band_eV": null}, {"charges": "-2/-3", "above_valence_band_eV": null, "below_conduction_band_eV": null}], "formation_energy_with_fermi_level_at_valence_band_top_eV": {"+1": 2.26, "0": 3.35, "-1": 4.42, "-2": 6.27, "-3": 8.35}, "formation_energy_with_fermi_level_in_mid_gap_eV": 3.22, "growth_for_these_energies": {"favours_the_defect": "most", "chemical_potentials_from_elements_at_0_K_eV": {"B": -0.16}, "in_equilibrium_with": ["the phases into which the crystal would decompose, in its place", "solid Cu₃BSe₄ from Alexandria", "solid B₇Se₃ from our own calculations"]}, "opposite_growth": {"chemical_potentials_from_elements_at_0_K_eV": {"B": -0.37}, "in_equilibrium_with": ["the phases into which the crystal would decompose, in its place", "solid Cu₃BSe₄ from Alexandria", "solid BSe₂ from the Materials Project"], "adds_to_formation_energy_eV": 0.2}, "unpaired_electrons": {"+1": 0, "-1": 0, "-2": 1, "-3": 0}, "capture_of_a_carrier": {"charge_before": 1, "captures": "electron", "zero_phonon_line_eV": 1.3, "relaxation_energy_eV": 0.55, "mean_phonon_energy_meV": null, "huang_rhys_factor": null, "classical_barrier_to_nonradiative_capture_eV": null, "emission_peak_if_radiative_eV": 0.75, "emission_width_at_300_K_eV": null}}, "structure": {"cell": {"a": 5.287, "c": 9.67}, "sites": [["Cu", "4a", 0, 0, 0], ["B", "4b", 0, 0, 0.5], ["Se", "8d", 0.2963, 0.25, 0.125]], "relaxed_in": "r²SCAN", "starting_structure": "a calculated one from the Materials Project"}, "ground_state": {"method": "r²SCAN", "program": "our DFT code", "energy_above_hull_meV_per_atom": 42, "magnetic_order": "none"}, "notes_on_the_results": {"notes": ["Charges from +3 to −3 were calculated, in a supercell of 48 atoms whose images lie 9.7 Å apart. There, at one mean-value k-point, away from Γ, VASP relaxed about 48 defect structures with PBEsol, and then, with r²SCAN, the best at each charge that the defect held. A relaxation stops, often at its first step in the second functional, once it is predicted to gain under 4 meV more in the first or 8 meV in the second, and that gain is counted. One that runs out of steps may have up to 50 meV left. The size correction (after Kumagai and Oba) uses a static permittivity of 9.9.", "Aligned by the mean electrostatic potential, HSE06's valence-band top lies 0.58 eV below r²SCAN's, and its conduction-band bottom 0.10 eV above r²SCAN's, whose gap is 1.72 eV with the supercell's settings. Unless it is said below, a deep level stays put while those edges move, so its depth changes by that edge's shift.", "The level (+1/−1) takes more than one electron at once, but there the charge 0 lies 0.01 eV higher, so near that a negative U isn't shown.", "At a charge of +1, it has 1 B at 1.59 Å and 1 Se at 1.91 Å, and one B atom has moved 0.8 Å away from it. At a charge of −1, it has 2 B at 1.70 Å and 1 Se at 1.88 Å, and one Se atom has moved 1.2 Å away from it. At a charge of −2, with one unpaired electron and 44% of the atoms' spin on two B and one Cu, it has 2 B at 1.62 to 1.66 Å, 1 Se at 1.90 Å and 1 Cu at 2.26 Å, and one B atom has moved 1.6 Å towards it. At a charge of −3, it has 2 B at 1.58 to 1.66 Å, 1 Se at 1.90 Å and 1 Cu at 2.20 Å, and one B atom has moved 1.7 Å towards it.", "These energies put the crystal 42 meV per atom above its competing phases of other formulas, so it is taken as level with them, which narrows the chemical potentials' range or fixes them. From its element at 0 K, whatever else that would form, it costs 0.16 eV less.", "At a charge of +1 the defect can capture an electron from the conduction-band bottom, which frees 1.30 eV. The atoms then move, and give 0.55 eV to phonons, so the emission peaks at 0.75 eV. Of that relaxation, 0.03 eV is the correction for the cell's size, mostly for the ions' polarisation beyond it. The motion and its forces are only those within the cell. By the forces that set off that motion, the phonons' mean energy is 24 meV, and so the Huang–Rhys factor is 22. That makes the band 0.27 eV wide at half its height in the cold, and 0.41 eV at 300 K. The two states' parabolas cross 0.26 eV up, which is the classical barrier to capture without light. Any error in HSE06's gap passes into these energies. This capture is at the level (+1/0), 1.09 eV above the valence-band top and 1.30 eV below the conduction-band bottom. That isn't among the levels above, since the state at a charge of 0 misses being stable by 0.01 eV where it comes nearest. In that state, with one unpaired electron and 38% of the atoms' spin on one Se, it has 2 B at 1.71 Å and 1 Se at 1.88 Å, and one Se atom has moved 1.2 Å away from it. The final charge also has a metastable structure, and it wasn't tested whether the atoms would pass through that. If they do, the relaxation energy includes the further fall from it, and one pair of parabolas doesn't describe the move. So the phonons' energy, the Huang–Rhys factor, the width and the barrier are in doubt. In our tests in GaN, this method's emission peaks were 0.15 to 0.9 eV too low.", "At a charge of −3 at least one starting structure didn't settle, or rearranged the whole cell, and is left out.", "Where this defect's charge is −2 or −3, an atom has left its site, or a carrier lies some way off, so the defect has no clear centre. The size correction's point charge is then put at whichever of several places, among the defect's parts, makes the correction largest. One point charge describes so extended a defect only roughly, so those energies and their levels are less sure.", "With the Fermi level at the valence-band top, the formation energy is 3.68 eV at a charge of +3 and 3.52 eV at +2. By these runs those charges are never stable, and in a larger cell the defect may not keep them.", "The size correction reaches 1.5 eV, so the energy at a charge of −3 is less sure. The charge −2 is stable by only 0.12 eV, which is within this method's error, so it may not be stable at all. Each charge's spin was chosen in PBEsol, at a k-point that splits degenerate levels, so a higher one may be the true one. Only its likeliest places were calculated, so a lower one may have been missed. Only the nearest neighbours are listed, so longer bonds may be left out.", "The search started with this B in the crystal's open spaces, in a bond, and sharing a site with an atom of each element, though the outermost charges may have begun only in the open spaces. Where that left a charge with several likely forms, r²SCAN relaxed each, and chose among them. A lower form that none of the starts leads to isn't ruled out.", "At one or more charges, the potentials at the distant atoms, on which the correction for the supercell's size is aligned, disagree among themselves. So that correction is unusually uncertain there, and the values that it's likeliest to spoil aren't given."]}, "run_times": {"this_property": ["Our DFT code, r²SCAN single point (8 atoms, 75 k-points): 4 s on 4 vCPUs (AMD EPYC).", "Our DFT code, HSE06 single point with band energies (8 atoms, 75 k-points, bands at 2 k-points): 17 s on 16 vCPUs (AMD EPYC).", "Our DFT code, r²SCAN single point with band energies (8 atoms, 147 k-points, bands at 4 k-points): 13 s on 4 vCPUs (AMD EPYC).", "Our DFT code, r²SCAN DFPT Γ-point phonons, permittivity and Born charges with their ground state (8 atoms, 5×5×5 k-mesh, 5×5×5 k-mesh for the density and further k-points of its own for the field's response): 31 s on 16 vCPUs (Intel Xeon).", "pydefect, finite-size charge corrections, 61 runs: 1 to 4 s each on 4 vCPUs, summing to 2.8 min.", "Its runs, timed or not, include those on the perfect crystal, and any on an element, but not those behind its hull of competing phases."]}}